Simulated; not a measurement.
{"formula": "ZnSb2F12", "space_group": "P-1", "property": "Seebeck coefficient against doping and temperature", "of": {"carriers": "holes"}, "method": {"name": "Boltzmann equation at a constant relaxation time, on HSE06's bands with spin–orbit coupling, as our own script fitted them to its levels and r²SCAN's", "program": "The DFT code and BoltzTraP2 26.3.1", "known_error": "In our only tests with gaps over 1 eV in r²SCAN, on three oxides and TiCoSb, whose gaps reach 2.2 eV, it fell short of all 14 measured coefficients, typically by a third."}, "notes": ["BoltzTraP2 interpolated the bands from 220 k-points that symmetry leaves distinct, and misses further points near the edges by about 1 meV.", "Each mass is that of one parabolic band with as many holes and the same conductivity or Seebeck coefficient.", "The values without an axis are for grains of all orientations side by side. In so low a symmetry the axes are the conductivity's principal ones, which are found anew at each doping and temperature.", "While one sign of carrier conducts, the coefficient depends on how the relaxation time changes with energy, and not on its length. The second set of values has scattering in proportion to the density of states, which in doped crystals missed measurements by more, nearly always falling short, and sometimes had the wrong sign.", "Doping only moves the Fermi level in the static crystal's bands, which is crude at 10²¹ per cm³. Phonon drag and polarons are left out, and whether the crystal can be so doped or so heated isn't calculated.", "The remaining notes are on the crystal's structure and ground state.", "The gap of a halide in r²SCAN+rVV10 is typically 25 to 35% too narrow, by our tests."], "caution": "Some of these results are doubtful; see the notes after them.", "structure": {"cell": {"a": 4.925, "b": 5.368, "c": 8.499, "alpha": 74.48, "beta": 89.79, "gamma": 62.98}, "sites": [["Zn", "1a", 0, 0, 0], ["Sb", "2i", 0.2621, 0.5117, 0.7331], ["F", "2i", -0.0002, 0.7324, 0.8714], ["F", "2i", 0.036, 0.2588, 0.4489], ["F", "2i", 0.068, 0.2632, 0.8011], ["F", "2i", 0.4539, 0.7454, 0.7134], ["F", "2i", 0.4595, 0.7435, 0.061], ["F", "2i", 0.4606, 0.7447, 0.3698]], "relaxed_in": "r²SCAN+rVV10", "starting_structure": "a guess, made by putting other elements into another crystal's structure, and relaxing or resizing it with learned potentials"}, "values": {"net_doping_per_cm3": [1e+18, 1e+19, 1e+20, 1e+21], "seebeck_coefficient_microvolt_per_K": {"300 K": [780, 582, 385, 198], "600 K": [873, 675, 477, 281], "900 K": [918, 720, 521, 324]}, "seebeck_coefficient_with_scattering_by_density_of_states_microvolt_per_K": {"300 K": [700, 502, 305, 119], "600 K": [808, 610, 412, 218], "900 K": [869, 670, 472, 276]}, "seebeck_coefficient_by_axis_microvolt_per_K": {"best conducting": {"300 K": [774, 576, 379, 189], "600 K": [856, 657, 459, 262], "900 K": [895, 696, 498, 300]}, "second": {"300 K": [807, 609, 412, 225], "600 K": [896, 698, 500, 303], "900 K": [937, 738, 540, 342]}, "third": {"300 K": [764, 566, 369, 188], "600 K": [897, 699, 501, 309], "900 K": [953, 755, 557, 360]}}, "conductivity_over_relaxation_time_1e18_per_ohm_m_s": {"300 K": [0.0022, 0.022, 0.22, 1.9], "600 K": [0.0012, 0.012, 0.12, 1.1], "900 K": [0.00082, 0.0082, 0.081, 0.79]}, "conductivity_over_relaxation_time_by_axis_1e18_per_ohm_m_s": {"best conducting": {"300 K": [0.0041, 0.041, 0.4, 3.5], "600 K": [0.002, 0.02, 0.2, 1.9], "900 K": [0.0013, 0.013, 0.13, 1.2]}, "second": {"300 K": [0.0015, 0.015, 0.15, 1.4], "600 K": [0.001, 0.01, 0.099, 0.96], "900 K": [0.00077, 0.0077, 0.077, 0.75]}, "third": {"300 K": [0.00094, 0.0094, 0.091, 0.75], "600 K": [0.00052, 0.0052, 0.051, 0.49], "900 K": [0.00042, 0.0042, 0.042, 0.41]}}, "fermi_level_below_the_valence_band_top_eV": {"300 K": [-0.18, -0.12, -0.06, 0.01], "600 K": [-0.42, -0.3, -0.19, -0.06], "900 K": [-0.69, -0.51, -0.33, -0.15]}, "conductivity_mass_in_electron_masses": {"300 K": [13, 13, 13, 15], "600 K": [24, 24, 24, 25], "900 K": [35, 35, 35, 36]}, "seebeck_mass_in_electron_masses": {"300 K": [9.2, 9.2, 9.3, 9.4], "600 K": [9.5, 9.5, 9.5, 9.4], "900 K": [8.9, 8.9, 8.9, 8.8]}, "highest_power_factor_over_relaxation_time_1e10_W_per_m_K2_s": {"300 K": 7.4, "600 K": 8.7, "900 K": 8.3}, "doping_at_that_power_factor_per_cm3": {"300 K": 1e+21, "600 K": 1e+21, "900 K": 1e+21}, "seebeck_coefficient_at_that_power_factor_microvolt_per_K": {"300 K": 198, "600 K": 281, "900 K": 324}, "gap_of_these_bands_eV": 6.57}, "ground_state": {"method": "r²SCAN+rVV10", "program": "dft", "energy_above_hull_meV_per_atom": 0, "magnetic_order": "none"}, "notes_on_the_results": {"notes": ["The holes are so heavy that they may hop rather than move in bands, which the calculation assumes.", "The bands are r²SCAN's, corrected by a fit to HSE06's own levels at 52 k-points. Near the edges the fit misses a point that is left out of it by about 12 meV, on average.", "The bands have a gap of 6.57 eV, against a gap of 5.06 eV in r²SCAN with spin–orbit coupling.", "Within 0.3 eV of their top, the valence bands have maxima at the zone-boundary point k = (0, 0, 0.5) (one valley), at the zone-boundary point k = (0.5, 0.5, 0.5) (one valley, 0.06 eV lower), at a point near k = (0.26, 0, −0.02) (2 valleys, 0.09 eV lower), at the zone-boundary point k = (0, 0, 0.5) (one valley, 0.14 eV lower) and further off at other points. Here k is in the reciprocal axes of the conventional cell. Near the valence band's top the fit misses one of HSE06's own levels by 53 meV, so a valley there may be only the fit's, and the holes' masses and coefficients may be well off. Valleys with a barrier of under 15 meV between them count as one.", "The highest power factor is sought among the dopings of 10¹⁷ to 10²¹ per cm³ that give the coefficient the carriers' own sign, and leave the Fermi level within 0.5 eV of the gap. At 300, 600 and 900 K it is still rising at one of those limits."]}, "run_times": {"this_property": ["r²SCAN single point (15 atoms, 60 k-points): 10 s on 4 vCPUs (AMD EPYC).", "r²SCAN single point (15 atoms, 224 k-points): 10 s on 16 vCPUs (AMD EPYC).", "r²SCAN single point with band energies, 2 runs (15 atoms, 60 k-points): 9 s (bands at 44 k-points) and 13 s (bands at 192 k-points) on 16 vCPUs (AMD EPYC).", "r²SCAN+SOC single point with band energies, 7 runs (15 atoms, 60 k-points): from 9 s (bands at 13 k-points) to 57 s (bands at 114 k-points) on 16 vCPUs, summing to 2.9 min.", "Gaussian-process model of a hybrid's correction to the bands, 4 runs: 1 to 2 s each on 4 vCPUs (AMD EPYC), summing to 6 s.", "HSE06+SOC single point with band energies, 3 runs (15 atoms, 18 k-points, light settings): from 37 s to 95 s (both of those: bands at 12 k-points) on 16 vCPUs, summing to 3.0 min.", "BoltzTraP2, band interpolation and Boltzmann transport (15 atoms, 20 bands, 220 irreducible k-points): 9 s on 4 vCPUs (AMD EPYC).", "BoltzTraP2, band interpolation and search for valleys (15 atoms, 20 bands, 220 irreducible k-points): 4 s on 4 vCPUs (AMD EPYC).", "Together these used 1.8 vCPU-hours."]}}